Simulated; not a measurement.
{"formula": "Ta2VW", "space_group": "Fm-3m", "property": "magnetic ground state among collinear orders", "method": {"name": "r²SCAN", "program": "dft", "known_error": "On metals of V to Ni other than oxides and halides in our tests, it told rightly whether a magnet has a net moment or is an antiferromagnet in 82 of 96, made strong magnets' net moments 14% too large on average, and gave moments to 13 of 22 that have no magnetic order. Its competing phases and elements may have used any of our builds. Put on one zero, their energies agreed within 0.13 meV per atom in nine of ten, but about one magnetic run in fifty ended in another state."}, "notes": ["The moments are spins alone, and a site's is that within a sphere whose radius is about 0.4 of its atom's shortest bond.", "The values with spin–orbit coupling rest on a further run, with no atom moved and the spins started along c. All the others leave it out.", "Plain r²SCAN's moments in the antiferromagnetic metals that we tested were about right where the measured ones are large, but 1 to 2 μB too high where those are about 2 μB or less. Plain r²SCAN also gives moments, small or large, to many metals that have no magnetic order."], "caution": "Some of these results are doubtful; see the notes after them.", "structure": {"cell": {"a": 6.429}, "sites": [["Ta", "8c", 0.25, 0.25, 0.25], ["V", "4a", 0, 0, 0], ["W", "4b", 0.5, 0.5, 0.5]], "relaxed_in": "r²SCAN", "starting_structure": "a calculated one from the Alexandria database"}, "values": {"magnetic_order": "antiferromagnetic", "kind_of_order_is_decided_in_this_method": true, "net_moment_μB_per_formula_unit": 0.0, "site_moments_μB": {"Ta": [0.05, -0.05], "V": [1.57, -1.57]}, "with_spin_orbit": {"sizes_of_spin_moments_μB": {"V": 1.56}}, "without_it_on_the_same_k_points": {"sizes_of_spin_moments_μB": {"V": 1.54}}, "list_of_orders": [{"order": "the ground state's order (spins opposed in half of the V–V pairs at 4.54 Å and all at 6.42 Å)", "energy_meV_per_magnetic_atom": -74}, {"order": "spins opposed in 2/3 of the V–V pairs at 4.54 Å and 1/3 at 6.42 Å", "energy_meV_per_magnetic_atom": -22}, {"order": "parallel spins", "energy_meV_per_magnetic_atom": 0}, {"order": "spins opposed in 2/3 of the V–V pairs at 4.54 Å and none at 6.42 Å (1.2 μB on V)", "energy_meV_per_magnetic_atom": 20}]}, "ground_state": {"method": "r²SCAN", "program": "dft", "energy_above_hull_meV_per_atom": 52}, "notes_on_the_results": {"notes": ["By their coarse meshes of k-points, the list's energies can be several meV off.", "Spins are opposed in half of the V–V pairs at 4.55 Å and in all at 6.43 Å. The spins form alternating (111) layers, 3.7 Å apart.", "This is the lowest state found from five collinear starts. The list's distances and energies, per V, are from rougher runs with fewer k-points, on the structure relaxed from parallel spins. With the two compared states relaxed and with the full k-points, this state lies 69 meV per V below parallel spins. The list leaves out the state without moments, which lies at +51.", "In its magnetic order, a distortion strains the crystal by up to 0.5%, which is averaged out in the structure that is given."]}}